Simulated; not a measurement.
{"formula": "ScHfZn4", "space_group": "Pmmm", "property": "optical response and colour of a metal", "method": {"name": "r²SCAN", "program": "dft", "known_error": "In our tests on 21 metals, its reflectance near 633 nm missed the measured one by 4 percentage points in the median, but by 19 to 28 in copper, TiN and AuAl₂, and in an earlier test by 38 in VN."}, "notes": ["The spectrum is that of independent particles, without local fields or spin–orbit coupling. The free electrons' damping isn't calculated, but taken as 0.1 eV. The transitions between bands are smeared by 0.1 eV, and their lifetimes, which would smooth peaks and dips, are left out.", "A reflectance is a flat surface's at normal incidence, and the colour is that of its mirror reflection in daylight. They and ε are means over polarisations. The film is free-standing and has that mean ε, and the sunlight is AM1.5G. The sphere is far smaller than the wavelength, and a value for a range is a mean over photon energy.", "The lowest plasmon is taken as the first energy at which ε₁ rises through zero with an ε₂ under 2, or under 5 if that zero is sharp. The strongest peak of energy loss can lie far higher. Over 8 eV ε₁ often grazes zero, so the plasmon can be many eV wide, and another zero could have counted. Its energy hasn't been tested against measurement."], "structure": {"cell": {"a": 3.143, "b": 4.29, "c": 7.448}, "sites": [["Sc", "1a", 0, 0, 0], ["Hf", "1g", 0, 0.5, 0.5], ["Zn", "2s", 0.5, 0, 0.3343], ["Zn", "2t", 0.5, 0.5, 0.1673]], "relaxed_in": "r²SCAN", "starting_structure": "a calculated one from the Alexandria database"}, "values": {"unscreened_plasma_energy_of_free_electrons_eV": 4.76, "least_unscreened_plasma_energy_over_polarisations_eV": 3.98, "polarisation_of_plasmon_and_onset": "along a", "lowest_plasmon_eV": 14.89, "interband_onset_eV": null, "reflectance_percent": {"450 nm": 42, "550 nm": 47, "633 nm": 55, "650 nm": 55}, "permittivity_at_633_nm": {"ε1": -5.1, "ε2": 14}, "interband_ε2": {"0.5 eV": 55, "0.75 eV": 16, "1 eV": 19, "1.25 eV": 25, "1.5 eV": 22, "2 eV": 13, "3 eV": 9.5, "5 eV": 10}, "plasmonic_quality_−ε1/ε2_at_633_nm": 0.36, "colour_CIELAB": {"L*": 75, "a*": 4, "b*": 7, "C*": 8}, "sunlight_absorbed_by_an_opaque_piece_percent": 43, "daylight_through_a_10_nm_film_percent": 38, "width_of_hyperbolic_range_eV": 0.0, "absorption_of_a_small_sphere_in_water_um2_per_um3": {"400 to 700 nm": 21, "700 to 1350 nm": 6.4}, "mean_interband_ε2_from_800_to_2500_nm": 24}, "ground_state": {"method": "r²SCAN", "program": "dft", "energy_above_hull_meV_per_atom": 9, "magnetic_order": "none"}, "notes_on_the_results": {"notes": ["The free electrons' plasma energy is 4.76 eV (6.0 along a, 4.0 along b and 4.0 along c). The plasmon is given for light polarised along a, where the crystal conducts best. That polarisation's ε₁ first rises through zero at 3.24 eV, but with an ε₂ of 6.1 that is too damped to count as a plasmon. The lowest zero that is sharp, or has little loss, is the plasmon at 14.89 eV.", "Up to 8 eV, the mean ε₂ of the transitions between bands has local peaks of 26 at 1.2 eV and 13 at 4.4 eV. For light polarised along a, the ε₂ of the transitions between bands is already over 1 at 0.3 eV, the lowest energy that is looked at, so no onset is given. A clear window, in which it stays under 1 just above the plasmon, is looked for only where the plasmon lies under 5 eV.", "At 633 nm, by axis, ε is −12 + 19i along a, −2.0 + 11i along b and −1.3 + 12i along c. Depending on the polarisation, it reflects 67% along a, 48% along b and 48% along c, a contrast of 20 points by the unrounded values.", "Between 0.5 and 5 eV, a small sphere of it in water absorbs with its most prominent peak at 3.16 eV, where its cross-section for each volume is 30 μm² per μm³ and ε is −0.80 + 6.4i for the polarisation that absorbs most. By 5 eV that cross-section has risen further, to 49. The sphere's plasmon needs ε₁ near −3.5 and a small ε₂.", "From 2.12 eV to 3.24 eV, ε₁ is negative for one polarisation and positive for another, and that is the widest of several such stretches. But to count as hyperbolic it has to be larger in size than ε₂ in both, and no such range is 0.05 eV wide. Within that stretch it comes nearest at 2.56 eV, where ε is −3.5 + 8.6i along a, 3.7 + 10i along b and 3.6 + 11i along c."]}, "run_times": {"this_property": ["r²SCAN single point with independent-particle optics (6 atoms, 560 k-points, 280-point k-mesh for the optics, 86 bands, k·p interpolation between the k-points): 62 s on 4 vCPUs (AMD EPYC)."]}}